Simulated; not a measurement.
{"formula": "Al(OH)2Br·2H2O", "space_group": "C2/c", "property": "Seebeck coefficient against doping and temperature", "of": {"carriers": "holes"}, "method": {"name": "Boltzmann equation at a constant relaxation time, on r²SCAN's bands with spin–orbit coupling and without rVV10", "program": "The DFT code and BoltzTraP2 26.3.1", "known_error": "In our only tests with gaps over 1 eV in r²SCAN, on three oxides and TiCoSb, whose gaps reach 2.2 eV, it fell short of all 14 measured coefficients, typically by a third."}, "notes": ["BoltzTraP2 interpolated the bands from 133 k-points that symmetry leaves distinct, and misses further points near the edges by about 1 meV.", "Each mass is that of one parabolic band with as many holes and the same conductivity or Seebeck coefficient.", "The values without an axis are for grains of all orientations side by side. In so low a symmetry the axes are the conductivity's principal ones, which are found anew at each doping and temperature.", "While one sign of carrier conducts, the coefficient depends on how the relaxation time changes with energy, and not on its length. The second set of values has scattering in proportion to the density of states, which in doped crystals missed measurements by more, nearly always falling short, and sometimes had the wrong sign.", "Doping only moves the Fermi level in the static crystal's bands, which is crude at 10²¹ per cm³. Phonon drag and polarons are left out, and whether the crystal can be so doped or so heated isn't calculated.", "The remaining notes are on the crystal's structure and ground state.", "The gap in r²SCAN+rVV10 is typically 20 to 30% too narrow, by our tests."], "caution": "Some of these results are doubtful; see the notes after them.", "structure": {"cell": {"a": 9.068, "b": 13.168, "c": 5.142, "beta": 122.93}, "sites": [["Al", "4e", 0, 0.0502, 0.25], ["O", "8f", 0.1312, 0.0403, 0.6764], ["O", "8f", 0.1448, 0.1639, 0.2708], ["H", "8f", 0.0902, 0.2162, 0.1094], ["H", "8f", 0.2386, 0.0741, 0.8271], ["H", "8f", 0.2576, 0.1493, 0.2962], ["Br", "4e", 0, 0.6553, 0.25]], "relaxed_in": "r²SCAN+rVV10", "starting_structure": "a measured one from the Crystallography Open Database"}, "values": {"net_doping_per_cm3": [1e+18, 1e+19, 1e+20, 1e+21], "seebeck_coefficient_microvolt_per_K": {"300 K": [754, 555, 358, 165], "600 K": [828, 630, 432, 235], "900 K": [865, 666, 468, 270]}, "seebeck_coefficient_with_scattering_by_density_of_states_microvolt_per_K": {"300 K": [693, 495, 298, 114], "600 K": [795, 597, 399, 207], "900 K": [844, 646, 447, 252]}, "seebeck_coefficient_by_axis_microvolt_per_K": {"best conducting": {"300 K": [761, 563, 365, 174], "600 K": [835, 637, 438, 243], "900 K": [872, 674, 476, 278]}, "second": {"300 K": [723, 525, 327, 131], "600 K": [787, 588, 390, 266], "900 K": [886, 688, 489, 290]}, "third": {"300 K": [797, 599, 400, 202], "600 K": [862, 663, 465, 191], "900 K": [822, 624, 425, 226]}}, "conductivity_over_relaxation_time_1e18_per_ohm_m_s": {"300 K": [0.0016, 0.016, 0.16, 1.3], "600 K": [0.00085, 0.0084, 0.084, 0.77], "900 K": [0.0006, 0.006, 0.06, 0.57]}, "conductivity_over_relaxation_time_by_axis_1e18_per_ohm_m_s": {"best conducting": {"300 K": [0.0021, 0.021, 0.21, 1.8], "600 K": [0.0012, 0.012, 0.12, 1.1], "900 K": [0.00087, 0.0087, 0.087, 0.83]}, "second": {"300 K": [0.0018, 0.018, 0.18, 1.3], "600 K": [0.00071, 0.0071, 0.07, 0.61], "900 K": [0.00052, 0.0052, 0.052, 0.51]}, "third": {"300 K": [0.00091, 0.0091, 0.09, 0.84], "600 K": [0.00064, 0.0064, 0.064, 0.61], "900 K": [0.00042, 0.0042, 0.041, 0.37]}}, "fermi_level_below_the_valence_band_top_eV": {"300 K": [-0.18, -0.12, -0.06, 0.01], "600 K": [-0.42, -0.3, -0.18, -0.05], "900 K": [-0.67, -0.49, -0.31, -0.13]}, "conductivity_mass_in_electron_masses": {"300 K": [17, 17, 18, 22], "600 K": [33, 33, 34, 37], "900 K": [47, 47, 47, 49]}, "seebeck_mass_in_electron_masses": {"300 K": [7.5, 7.5, 7.5, 7.0], "600 K": [6.7, 6.7, 6.7, 6.5], "900 K": [5.9, 5.9, 5.9, 5.8]}, "highest_power_factor_over_relaxation_time_1e10_W_per_m_K2_s": {"300 K": 3.7, "600 K": 4.3, "900 K": 4.2}, "doping_at_that_power_factor_per_cm3": {"300 K": 7e+20, "600 K": 1e+21, "900 K": 1e+21}, "seebeck_coefficient_at_that_power_factor_microvolt_per_K": {"300 K": 193, "600 K": 235, "900 K": 270}, "gap_of_these_bands_eV": 5.44}, "ground_state": {"method": "r²SCAN+rVV10", "program": "dft", "energy_above_hull_meV_per_atom": 3, "magnetic_order": "none"}, "notes_on_the_results": {"notes": ["The holes are so heavy that they may hop rather than move in bands, which the calculation assumes.", "The bands have a gap of 5.44 eV, against a gap of 5.55 eV without spin–orbit coupling. Without spin–orbit coupling the ground state has a narrower gap, of 5.44 eV, but these bands' own was kept.", "Within 0.3 eV of their top, the valence bands have maxima at Γ (one valley), at Γ (one valley, 0.09 eV lower), at the zone-boundary point k = (0, 0, 0.5) (one valley, 0.10 eV lower), at the zone-boundary point k = (0.5, 0.5, 0) (one valley, 0.11 eV lower) and further off at other points. Here k is in the reciprocal axes of the conventional cell. Valleys with a barrier of under 15 meV between them count as one.", "The highest power factor is sought among the dopings of 10¹⁷ to 10²¹ per cm³ that give the coefficient the carriers' own sign, and leave the Fermi level within 0.5 eV of the gap. At 600 and 900 K it is still rising at one of those limits."]}, "run_times": {"this_property": ["r²SCAN single point (24 atoms, 45 k-points): 7 s on 4 vCPUs (AMD EPYC).", "r²SCAN single point (24 atoms, 160 k-points): 6 s on 16 vCPUs (AMD EPYC).", "r²SCAN single point with band energies (24 atoms, 45 k-points, bands at 94 k-points): 7 s on 16 vCPUs (AMD EPYC).", "r²SCAN single point with band energies, 2 runs (24 atoms, 45 k-points): 9 s (bands at 15 k-points) and 9 s (bands at 17 k-points) on 4 vCPUs (AMD EPYC).", "r²SCAN+SOC single point with band energies, 3 runs (24 atoms, 45 k-points): from 13 s (bands at 40 k-points) to 23 s (bands at 53 k-points) on 16 vCPUs (Intel Xeon), summing to 54 s.", "BoltzTraP2, band interpolation and Boltzmann transport (24 atoms, 12 bands, 133 irreducible k-points): 7 s on 4 vCPUs (AMD EPYC).", "BoltzTraP2, band interpolation and search for valleys (24 atoms, 12 bands, 133 irreducible k-points): 4 s on 4 vCPUs (AMD EPYC).", "Together these used 20 vCPU-minutes."]}}